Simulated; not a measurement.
{"formula": "Ba2PuO3", "space_group": "Cmc2_1", "property": "band gap", "method": {"name": "HSE06, without phonons or spin–orbit coupling", "program": "dft", "known_error": "We have no test on such magnets, and in our tests on four magnetic dioxides of actinides HSE06 missed the measured gap by 0.3 eV on average."}, "notes": ["Whether the gap is direct is judged in the zone of the magnetic cell, which is twice as large as the crystal's primitive cell and folds its bands.", "Spin–orbit coupling, which is left out, splits a partly filled f shell, and may change this gap markedly.", "The remaining notes are on the crystal's structure and ground state.", "A partly filled 5f shell has several states in r²SCAN, and a calculation can end in one that is up to 0.1 eV per atom above the lowest, with another gap and another ranking of the magnetic orders.", "r²SCAN puts the filled 5f levels of plutonium too high and the empty ones too low, so the real gap may be much wider than r²SCAN's, as it was by 1.5 to 2 eV in our tests of three dioxides.", "r²SCAN can choose the wrong magnetic order, or give one to a crystal that really has none."], "caution": "The crystal's structure or ground state is in some doubt; see the notes after the results.", "structure": {"cell": {"a": 13.368, "b": 6.874, "c": 6.035}, "sites": [["Ba", "8b", 0.1571, 0.1852, 0], ["Pu", "4a", 0, 0.3032, 0.4912], ["O", "4a", 0, 0.3952, 0.1398], ["O", "8b", 0.1599, 0.195, 0.5453]], "relaxed_in": "r²SCAN", "starting_structure": "a calculated one from the Alexandria database"}, "values": {"band_gap_eV": 1.01, "gap_type": "indirect", "least_direct_gap_eV": 1.21, "band_gap_with_spin_orbit_eV": null}, "ground_state": {"method": "r²SCAN", "program": "dft", "energy_above_hull_meV_per_atom": 61, "band_gap_eV": 0.5, "band_gap_with_spin_orbit_eV": 0.39, "magnetic_order": "antiferromagnetic"}, "notes_on_the_results": {"notes": ["HSE06 with spin–orbit coupling isn't set up here for magnets. The change that the coupling makes in r²SCAN would leave a gap of 0.90 eV, but what it does to this partly filled shell there needn't hold in HSE06.", "The remaining notes are on the crystal's structure and ground state.", "The ground state's moments on plutonium are the spins alone, without the orbital moments that spin–orbit coupling brings. The real moments on plutonium, and their order, may be quite different, or they may vanish."]}, "run_times": {"this_property": ["HSE06 single point with band energies (24 atoms, 18 k-points, bands at 7 k-points, spin-polarised): 43 min on 16 vCPUs (Intel Xeon).", "HSE06 single point with band energies (24 atoms, 18 k-points, bands at 7 k-points, spin-polarised): 17 min on 32 vCPUs (Intel Xeon).", "PBEsol+U single point, 2 runs (24 atoms, 9 k-points, spin-polarised): 38 to 72 s each on 4 vCPUs (Intel Xeon).", "PBEsol+U search for the lowest filling of the orbitals (24 atoms, 9 k-points, spin-polarised, light settings): 53 s on 4 vCPUs (Intel Xeon).", "Together these used 21 vCPU-hours."]}}